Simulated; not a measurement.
{"formula": "K3Ho(PO4)2", "space_group": "P2_1/m", "property": "surface energy and band edges", "of": {"face": "(1 0 0)", "termination": "half a plane of K, with O at 0.45 Å beneath it as cut"}, "method": {"name": "r²SCAN on a slab, with HSE06 for the band edges that are marked so", "program": "our DFT code", "known_error": "In our tests on ten faces, ionisation energies were on average 0.4 eV off in HSE06 and 0.8 in r²SCAN, and up to 1.1 and 1.7 too low (MgO), and seven faces' affinities 0.3 and 0.4 eV off on average, and up to 0.9 and 1.2; the surface energy is untested."}, "notes": ["The cut leaves half of one plane on each side, and a face that ends in a whole plane can have very different values.", "The cut breaks 30.6 K–O (2.68 to 3.26 Å) bonds per nm², for the two new faces together.", "The band edges leave out the 4f levels of Ho, which may really lie in the gap and set the ionisation energy or the affinity.", "The slab is bare and stoichiometric. A learned potential (PET-OMat) chose its cut and starting positions, from which r²SCAN relaxed it, with its middle held. A reconstruction may have been missed.", "The remaining notes are on the crystal's structure and ground state.", "Ho is calculated as trivalent, with its 4f electrons held in the core, so their moment and levels are left out. Its PAW file is pslibrary's, regenerated with an added f projector that was set by agreement with VASP.", "The gap in r²SCAN is usually too narrow, but the 4f levels that are left out, above all Pr's and Tb's, can really lie inside a wide gap, and make the real one narrower still."], "structure": {"cell": {"a": 7.363, "b": 5.608, "c": 9.327, "beta": 90.79}, "sites": [["K", "2e", 0.0041, 0.25, 0.1909], ["K", "2e", 0.2975, 0.25, 0.9192], ["K", "2e", 0.8652, 0.25, 0.5884], ["Ho", "2e", 0.5066, 0.25, 0.2888], ["P", "2e", 0.316, 0.25, 0.5729], ["P", "2e", 0.728, 0.25, 0.9096], ["O", "2e", 0.2171, 0.25, 0.4253], ["O", "2e", 0.5193, 0.25, 0.5391], ["O", "2e", 0.6697, 0.25, 0.0682], ["O", "2e", 0.9344, 0.25, 0.8971], ["O", "4f", 0.2646, 0.0257, 0.66], ["O", "4f", 0.3505, 0.5256, 0.166]], "relaxed_in": "r²SCAN", "starting_structure": "a calculated one from the Materials Project", "slab": {"atoms": 84, "thickness_A": 22.1, "surface_cell": {"a": 5.61, "b": 9.33, "gamma": 90.0}}}, "values": {"surface_energy_J_per_m2": 0.43, "ionisation_energy_eV": 4.56, "electron_affinity_eV": -1.44, "ionisation_energy_hse06_eV": 5.38, "electron_affinity_hse06_eV": -1.66, "tensile_surface_stress_averaged_over_directions_N_per_m": 0.2, "outer_atoms_move_out_from_slab_middle_A": {"K": -0.22}}, "ground_state": {"method": "r²SCAN", "program": "our DFT code", "energy_above_hull_meV_per_atom": 0, "magnetic_order_without_4f_moments": "none"}, "notes_on_the_results": {"notes": ["The slab's lowest empty level lies 1.7 eV below the crystal's conduction band. It isn't counted as a state of the face, since it is bound by under 0.7 eV, if at all, and so probably spreads into the vacuum."]}, "run_times": {"this_property": ["The learned potential PET-OMat, first guess at the structure, which DFT may not use (28 atoms): 11 s on 4 vCPUs (AMD EPYC).", "The learned potential PET-OMat, screening and relaxations of candidate slabs, 3 runs (at most 128 atoms): from 3.0 min (1 face) to 42 min (14 faces) on 16 vCPUs, summing to 57 min.", "Our DFT code, r²SCAN relaxation in a fixed cell, 5 runs (cell with vacuum): from 22 s (56 atoms, 6 k-points, 5 steps) to 63 s (84 atoms, 6 k-points, 7 steps) on 16 vCPUs (Intel Xeon), summing to 3.1 min.", "Our DFT code, r²SCAN relaxation in a fixed cell (56 atoms, 9 k-points, cell with vacuum, 9 steps): 70 s on 4 vCPUs (AMD EPYC 9R45).", "Our DFT code, r²SCAN single point, 7 runs (cell with vacuum): from 13 s (56 atoms, 6 k-points) to 94 s (84 atoms, 12 k-points) on 16 vCPUs, summing to 4.3 min.", "Our DFT code, r²SCAN single point, 5 runs: from 24 s (28 atoms, 36 k-points) to 93 s (56 atoms, 12 k-points, cell with vacuum) on 4 vCPUs, summing to 3.6 min.", "Our DFT code, r²SCAN single point with band energies, 3 runs (84 atoms, cell with vacuum): from 46 s (12 k-points, bands at 18 k-points) to 2.3 min (8 k-points, bands at 18 k-points) on 16 vCPUs, summing to 4.1 min.", "Our DFT code, r²SCAN single point with band energies, 2 runs (28 atoms, 18 k-points, bands at 1 k-point): 15 to 16 s each on 4 vCPUs (Intel Xeon).", "Our DFT code, HSE06 single point with band energies (28 atoms, 18 k-points, bands at 2 k-points): 2.1 min on 16 vCPUs (Intel Xeon).", "Our DFT code, HSE06 single point, 3 runs (56 atoms, 6 k-points, cell with vacuum): 14 to 27 min each on 16 vCPUs, summing to 56 min.", "Together these used 34 vCPU-hours.", "These runs were for 3 cuts of its faces together."]}}